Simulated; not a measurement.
{"fragment": "AlCl4", "formula": "AlCl4", "face": "RhAl(110)", "about": "Part of a network of reactions for the thermal atomic layer deposition of RhAl on itself. The slab was cut from the crystal at rev-vdW-DF2's lattice (a = 2.990 Å), and is 6.4 Å thick, with its lowest 50% of atoms held and Al and Rh outermost. In rev-vdW-DF2 it had the lowest surface energy of 8 endings of 5 low-index faces that aren't polar, each in its smallest cell, at chemical potentials midway between those of the film's equilibria with its two neighbouring solids. In rev-vdW-DF2's tests of this slab with Cl, CO and an adatom, a finer k-mesh than the energies' moved an energy of adsorption by up to 0.04 eV (2.3%), a wider cell (where the site was the same) by 0.009 eV (0.5%), and more held layers by 0.06 eV (3.7%), where the percentages are of those energies' mean size.", "method": "Plane-wave PAW DFT. rev-vdW-DF2 made the structures and vibrations, from starts that learned potentials proposed, and r²SCAN+rVV10, optB88-vdW and RPBE are single points on those structures. optB88-vdW is close kin to rev-vdW-DF2, so their agreement shows little, and RPBE has no dispersion, so it binds large fragments too weakly. A star marks what is adsorbed. Each fragment is alone in its cell on a clean face, where a film that grows is crowded and rough. Energies are electronic, with no zero-point energy unless they say so. The slab is Al32Rh32, with its lowest 32 atoms held, in a cell of 1.01 nm² by 25 Å, with a dipole correction. Its k-mesh is 2×2 shifted for structures and 3×3 for energies, which are extrapolated from a Gaussian smearing of 0.2 eV. Each energy had a search for lower electronic states. rev-vdW-DF2's also tested for a magnet, and the other methods have spin only where it found one. Free molecules and solids were relaxed in rev-vdW-DF2 too, in cells and meshes of their own, and each method has one cutoff for them and the slab. Atoms count as bonded within 1.22 times the sum of their covalent radii plus 0.1 Å, and hollows of different stacking aren't told apart. Wavenumbers are with the slab held still, so by the reduced mass the stretch of a bond to one of its atoms is too low, by up to about half where that atom is much the lighter.", "search": "The learned potential PET-MAD relaxed 112 starts, which were made by docking it at random sites. It then tried 96 changes to the lowest. Another learned potential relaxed 144 more starts. DFT relaxed 5 of the proposed structures.", "known_errors": ["Against 9 binding energies of H, O and small molecules on Ru, Rh and Ir, derived from measurements, the mean absolute error was 0.33 eV (29% of the mean size) in rev-vdW-DF2, 0.49 (43%) in r²SCAN+rVV10, 0.33 (29%) in optB88-vdW and 0.29 (25%) in RPBE. In rev-vdW-DF2, all of them were too strong. RPBE's error is mostly that of NH₃ and two alkanes, which it binds too weakly or not at all. In rev-vdW-DF2, 7 differences between them of over 0.2 eV (0.61 on average) were 25% off, and 100% had the right sign. So rev-vdW-DF2 missed our pass mark (0.2 eV and 25%, with differences under 50% off and 85% right in sign). Trends between faces are barely tested. No measured case had a halogen, a precursor or a large ligand, or was on Mo or a compound.", "In all 26 whole reactions that were checked against tabulated enthalpies (of metal halides, carbonyls and RuO₄), all four methods put the way from the gaseous precursor to the film too far uphill, by a mean 1.6 to 1.9 eV a molecule (47% to 57% of the mean size). Their spread doesn't show this error, and how it's shared among the steps is unknown.", "A random 75 early fragments were searched again, about three times as hard and from another seed. In rev-vdW-DF2 that found a state over 0.1 eV lower (3% of a mean formation energy) in 6 of them, by at most 0.8 eV. The larger ones among them had had about 50 to 65 starts on PET-MAD, where later ones have 112."], "first_starts_that_became_something_else_on_PET-MAD": {"AlCl3* + Cl*": 48, "AlCl2* + 2 Cl*": 36, "AlCl* + 3 Cl*": 1}, "formation_energy_eV": {"reaction": "Al(solid) + 4 HCl(g) → AlCl4* + 2 H2(g)", "rev-vdW-DF2": -5.8, "r²SCAN+rVV10": -6.26, "optB88-vdW": -6.19, "RPBE": -4.34, "range": "1.92 eV, 34% of their mean size (0.46 eV without RPBE)", "signs": "agree"}, "in_rev-vdW-DF2": {"bonded": "Cl to 1 Rh (×2); Cl to 1 Al", "bonds_to_the_slab_Å": {"Cl2–Rh(s)": [2.57], "Cl4–Al(s)": [2.65], "Cl5–Rh(s)": [2.57]}, "own_bonds_Å": {"Al1–Cl2": 2.19, "Al1–Cl3": 2.09, "Al1–Cl4": 2.18, "Al1–Cl5": 2.19}, "bader_charge_e": -0.68, "bader_charges_e": {"Al1": 2.38, "Cl2": -0.73, "Cl3": -0.79, "Cl4": -0.82, "Cl5": -0.73}, "work_function_eV": {"clean": 5.05, "with_it": 5.56}, "d_band_centre_of_the_bonded_atoms_when_clean_eV": -1.61, "largest_move_of_a_slab_atom_Å": 0.09, "wavenumbers_cm-1": "36 40 47 67 74 97 130 139 164 187 189 324 426 427 555", "poses_and_their_eV_above_it_on_the_structures_mesh": [["Cl to 1 Rh (×2); Cl to 1 Al", 0.0], ["Cl to 1 Al; Cl to 1 Rh (×2)", 0.0], ["Cl to 1 Rh; Cl to 1 Al (×2)", 0.22]], "structure_Å": "Al1 0.00 0.00 3.36; Cl2 0.27 1.97 2.45; Cl3 -0.15 0.11 5.44; Cl4 1.68 -1.19 2.64; Cl5 -1.77 -0.92 2.45; Rh(s) 0.34 1.61 -0.10; Al(s) 1.21 -0.86 0.04; Rh(s) -1.41 -0.86 -0.09"}, "doubts": ["Some of these results are doubtful; see the notes after them."], "notes_on_the_results": {"doubts": ["In DFT 1 of its 5 starts didn't stay whole, and the lowest of those became AlCl3* + Cl*, so this minimum may be a high and short-lived one, whose energy is no guide to how strongly the face binds it."]}, "run_times": ["a search for a fragment's poses with the learned potential PET-MAD (69 atoms): 524 s on 16 vCPUs (AMD EPYC).", "relaxations with a learned potential, and not DFT (69 atoms): 14 s on one shared H100.", "rev-vdW-DF2 relaxation of a slab, 6 runs (64 to 69 atoms): 21 to 319 s each on 16 vCPUs (AMD EPYC, Intel Xeon).", "rev-vdW-DF2 single point on a slab, with a search for lower electronic states, 3 runs (64 to 69 atoms): 12 to 280 s each on 16 vCPUs (AMD EPYC, Intel Xeon).", "r²SCAN+rVV10 single point on a slab, with a search for lower electronic states, 2 runs (64 to 69 atoms): 72 to 88 s each on 16 vCPUs (AMD EPYC).", "optB88-vdW single point on a slab, with a search for lower electronic states, 2 runs (64 to 69 atoms): 21 to 27 s each on 16 vCPUs (AMD EPYC).", "RPBE single point on a slab, with a search for lower electronic states, 2 runs (64 to 69 atoms): 18 to 33 s each on 16 vCPUs (AMD EPYC, Intel Xeon).", "rev-vdW-DF2 force constants of an adsorbate by finite differences in the DFT code (69 atoms): 239 s on 16 vCPUs (AMD EPYC)."]}